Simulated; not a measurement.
{"property": "core-level binding energies and their shifts (XPS)", "surface": "bare α-Al₂O₃(0001)", "species": "What this step leaves on the surface.", "step": "Dissociative adsorption, on bare α-Al₂O₃(0001): NH₃ dissociates at a bond to H", "equation": "NH₃ → NH₂* + H*", "notation": "A star marks what is bound to the surface.", "molecules": ["NH₃, ammonia"], "structure_from": "r²SCAN+rVV10 in our DFT code relaxed it, after a search with a learned potential. In that functional the step's energy is -1.18 eV, where a negative one is downhill. That doesn't show that the step occurs, and the product may have lower forms.", "series": ["Core levels after a step on several surfaces: NH₃ dissociates at a bond to H, changing the surface", "Core levels after a step on bare α-Al₂O₃(0001): HY dissociates at a bond to H, changing the molecule HY"], "slab": "The slab was cut from the bulk crystal, with 4 Al–O₃–Al layers, of which the lowest is held. Its back is bare and relaxed. Here its cell has 56 Al, 84 O, N and 3 H in all, on 1.37 nm², which makes 0.73 of the added species per nm².", "definition": "A binding energy is the energy that takes one electron out of that atom's core shell, with the other electrons relaxed and the nuclei held, as in the main line of an X-ray photoelectron spectrum (XPS). It counts from the clean face's vacuum level, with the substrate's own lines held where they are on the clean face, as spectra are aligned in practice. A measured spectrum counts from the sample's Fermi level, and so lies several eV lower, so it's the distances between the lines here, the substrate's included, that compare with one. A shift is this line less the other, so that a positive one is a higher binding energy. Its initial-state part is the change in the depth of the shell's Kohn–Sham level without a hole, and its final-state part is the rest, which is negative where the hole is better screened. Satellites, multiplets and vibrations are left out.", "method": "Plane-wave PAW DFT in VASP 6.6.1, in r²SCAN, HSE06 and PBEsol, all on that one structure, with a cutoff of 450 eV, real-space projectors, Gaussian smearing of 0.05 eV, the Γ point, and the Coulomb kernel cut off across the vacuum. The PAW files are Al_GW, O, N_GW and H. Each energy is the difference of two self-consistent total energies, with and without the hole (ΔSCF). The hole is spherical and has no spin, and the rest of the core is frozen. The runs have no spin. The electron leaves the slab. Our own classical correction turns the thin slab, with a hole in every cell, into a thick solid with one hole. It treats the hole as a charge in a layered dielectric (after Komsa and Pasquarello, Phys. Rev. Lett. 110, 095505, 2013), whose permittivity is the slab's own answer to a field in r²SCAN. With a hole the bands' fillings are held, with few or no empty bands, so VASP's warnings of too few bands and of their order are expected. The energy is minimised until a step gains under 3 meV, or for at most 16 steps (twice, if those still gain over 30), in PBEsol from the ground state's orbitals, and then in each other functional from the last one's. That aims at the state which grows out of the ground state, though where the hole pulls an empty level down, electrons can drift into it. Charges are Bader's, from critic2, and count the hole's own. They're only a rough guide to a shift, since a hole makes its atom's basin swell, and the border between two atoms of one element moves easily. So a species' gain of Bader electrons overstates what the hole draws from the slab, most of all where its atom is bonded to the surface. A bond here is a distance within about 0.4 Å of the sum of two covalent radii.", "scale": "The calculation gives only differences, so each functional is made to match one measured line of each element, which no shift depends on: N 1s at 405.52 eV in NH3 gas (as given by Jana and Herbert, 2023); Al 2p3/2 at 72.7 eV from the Fermi level in aluminium (as given by Preobrajenski et al., 2021), with HSE06 made to match r²SCAN on AlCl3 gas instead; O 1s at 539.9 eV in H2O gas (as given by Ozaki et al., 2016). ", "known_errors": "Our lab check was on OH, water and small molecules on oxides, half of them on TiO₂. r²SCAN missed 14 measured shifts between two lines of one element in one sample by 0.30 eV on average, or 11% of their mean size (HSE06 by 0.31 eV and PBEsol by 0.29 eV), and by 1.1 at most, and had the right sign in 14 of the 14 of 0.2 eV or more. It missed 4 distances between lines of unlike elements by 0.34 eV on average, or 0.16% (HSE06 by 0.26 eV and PBEsol by 0.53 eV), and by 0.5 at most. That met our own marks. The scale of Al is set in a metallic crystal, and carries over to other materials less well. On such scales r²SCAN's binding energies of gases were off from measurements by -0.1 to +0.1 eV for Sn, -1.2 to -0.3 eV for Ti, -1.1 to -0.3 eV for Cr, +0.3 to +0.4 eV for Fe and +0.2 to +0.9 eV for Co (at most 0.3%), and no other element was tested. A distance between such a line and another element's has that error too, and shifts between like compounds should be surer. On the molecules by which we chose the PAW files, r²SCAN's shifts differed on average from those of all-electron PySCF, whose whole core relaxes, by 0.04 eV for N (1%; 8 molecules; 0.02 eV in the final-state part alone), 0.15 eV for Al (6%; 6 molecules; 0.09 eV in the final-state part alone) and 0.03 eV for O (2%; 8 molecules; 0.05 eV in the final-state part alone). In tests on a few insulators and semiconductors, a line moved by 0.03 eV on average and 0.16 at most with the holes twice as far apart, at the same coverage (21 holes, in PBEsol); by 0.03 eV on average and 0.10 at most with a thicker slab (9 holes, in PBEsol); by 0.01 eV on average and 0.08 at most with a finer k-mesh (15 holes, in PBEsol); by 0.03 eV on average and 0.13 at most with a cutoff of 600 eV and exact projectors (9 holes, in r²SCAN). Between our thin slabs of one compound, the distance of the substrate's own lines from each other varies by up to about 0.4 eV (0.7 in SrTiO₃). No shift of a surface species from a free molecule was checked against measurements, and such a one also has the error of the face's vacuum level. The lines are for this coverage, and include the field of the species in the other cells. In three PBEsol tests outside metals, a quarter of the coverage moved a line by 0.14 to 0.37 eV, or 14 to 27% of the species' change to the vacuum level. A line also depends on its structure: bonds 0.02 Å shorter moved one molecule's Hf 4f by 0.22 eV.", "substrate": {"about": "Its own lines are of a hole on one atom near the clean slab's middle, which is only 3 Å under its outermost atoms, moved by their initial-state shifts to the mean of that element's atoms there.", "binding_energy_eV": {"Al 2p3/2": {"r²SCAN": 78.69, "HSE06": 78.57, "PBEsol": 78.47}, "O 1s": {"r²SCAN": 535.34, "HSE06": 535.24, "PBEsol": 535.46}}, "electronic_permittivity_in_the_slab's_middle_in_r²SCAN": 3.2, "change_of_the_vacuum_level_from_the_clean_face's_in_r²SCAN_eV": 0.16}, "lines": [{"line": "N 1s", "atom": "N1", "which_is": "N in NH2, bonded to 2 H, and to Al of the surface", "atoms_like_it_with_itself": 1, "bond_lengths_ang": {"H": [1.01, 1.01], "surface Al": [1.79]}, "height_over_the_clean_face's_outermost_heavy_atom_ang": 2.3, "binding_energy_eV": {"r²SCAN": 402.35, "HSE06": 402.33, "PBEsol": 402.44}, "shifts": [{"from": "free NH3's N bonded to 3 H", "eV": {"r²SCAN": -3.17, "HSE06": -3.19, "PBEsol": -3.08}, "initial-state_part_in_r²SCAN_eV": -1.33, "final-state_part_in_r²SCAN_eV": -1.84}], "in_r²SCAN": {"bader_charge_without_and_with_the_hole_e": [-1.58, -1.35], "species'_gain_of_bader_electrons_with_the_hole": 0.14, "correction_for_the_hole's_images_already_included_eV": 2.53}}, {"line": "Al 2p3/2", "atom": "Al2", "which_is": "surface Al bonded to 3 O, and to N of the species", "atoms_like_it_with_itself": 1, "bond_lengths_ang": {"O": [1.73, 1.73, 1.91], "species N": [1.79]}, "height_over_the_clean_face's_outermost_heavy_atom_ang": 0.6, "binding_energy_eV": {"r²SCAN": 78.08, "HSE06": 78.01, "PBEsol": 77.99}, "shifts": [{"from": "the substrate's own line", "eV": {"r²SCAN": -0.61, "HSE06": -0.56, "PBEsol": -0.48}, "initial-state_part_in_r²SCAN_eV": -1.11, "final-state_part_in_r²SCAN_eV": 0.5}], "in_r²SCAN": {"bader_charge_without_and_with_the_hole_e": [2.47, 2.94], "correction_for_the_hole's_images_already_included_eV": 2.28}}, {"line": "O 1s", "atom": "O3", "which_is": "surface O bonded to H and 3 Al", "atoms_like_it_with_itself": 1, "bond_lengths_ang": {"H": [0.97], "Al": [1.88, 1.91, 2.04]}, "height_over_the_clean_face's_outermost_heavy_atom_ang": -0.1, "binding_energy_eV": {"r²SCAN": 537.76, "HSE06": 537.69, "PBEsol": 537.75}, "shifts": [{"from": "the substrate's own line", "eV": {"r²SCAN": 2.42, "HSE06": 2.45, "PBEsol": 2.29}, "initial-state_part_in_r²SCAN_eV": 1.63, "final-state_part_in_r²SCAN_eV": 0.79}], "in_r²SCAN": {"bader_charge_without_and_with_the_hole_e": [-1.55, -0.97], "correction_for_the_hole's_images_already_included_eV": 2.18}}], "agreement_of_the_functionals": {"shifts_whose_sign_they_agree_on": 3, "shifts_whose_sign_they_disagree_on": 0, "their_mean_span": "0.13 eV, or 7% of the shifts' mean size"}, "clean_face's_top_atoms'_binding_energies_in_r²SCAN_eV": ["Al bonded to 3 O, 0.0 Å deep: 79.04", "O bonded to 3 Al, 0.1 Å deep: 535.48", "Al bonded to 6 O, 1.0 Å deep: 78.19", "Al bonded to 6 O, 1.3 Å deep: 78.65"], "structure": {"about": "In Å, with z along the outward normal. The atoms with lines are numbered, and the rest of the species and the slab's nearest atoms follow.", "cell_ang": [[12.576, 0.0, 0.0], [-6.288, 10.891, 0.0], [0.0, 0.0, 20.0]], "atoms": ["N1 0.00 0.00 0.00", "Al2 0.00 -0.32 -1.76", "O3 -0.28 1.44 -2.43", "H -0.82 -0.12 0.58", "H 0.82 -0.13 0.58", "H -0.14 1.95 -1.62", "O 1.50 -0.73 -2.52", "O -1.29 -1.19 -2.52", "Al -1.84 1.91 -3.38", "Al 0.93 2.45 -3.73", "O 2.25 1.91 -2.50", "O 0.64 3.89 -2.51", "O -0.69 2.90 -4.61", "O -1.52 0.51 -4.62", "O -2.93 0.82 -2.47", "O -2.19 3.43 -2.49", "O 1.28 0.87 -4.66", "O 0.60 -3.15 -2.48", "Al -0.91 -2.72 -3.35", "Al 2.63 0.36 -3.34", "Al 1.75 -2.19 -3.63", "Al -0.93 4.55 -2.56", "O 0.20 -1.79 -4.66", "Al -2.68 -0.67 -3.61", "Al -0.02 -0.16 -5.49"]}, "run_times": ["the ground state of a slab in VASP, in PBEsol and then r²SCAN and then HSE06, with its answer to a field (144 atoms): 960 s on 16 vCPUs (AMD EPYC).", "a core hole of a slab in VASP, in PBEsol and then r²SCAN and then HSE06, 3 runs (144 atoms): 672 to 1,077 s each on 16 vCPUs (AMD EPYC)."]}